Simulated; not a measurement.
{"formula": "Ni8GeSi7", "space_group": "P-1", "property": "plasma frequency and Fermi velocity", "method": {"name": "r²SCAN", "program": "The DFT code and BoltzTraP2 26.3.1", "known_error": "In our tests on 28 metals, its plasma frequencies missed the measured ones by 13% in the median and were mostly too high, most of all in the magnets Fe and FeSn, at 1.7 and 2.6 times the measured."}, "notes": ["The sums over the Fermi surface are at 300 K, without spin–orbit coupling. The plasma frequency is Drude's, unscreened. All electrons are taken to have one mean free path λ, which isn't calculated. Correlations that make electrons heavier are left out."], "caution": "Some of these results are doubtful; see the notes after them.", "structure": {"cell": {"a": 7.595, "b": 7.601, "c": 8.454, "alpha": 114.23, "beta": 114.23, "gamma": 94.96}, "sites": [["Ni", "2i", 0.0291, 0.3311, 0.3689], ["Ni", "2i", 0.0925, 0.2785, 0.8823], ["Ni", "2i", 0.164, 0.9787, 0.6308], ["Ni", "2i", 0.2211, 0.9097, 0.1235], ["Ni", "2i", 0.2841, 0.593, 0.8788], ["Ni", "2i", 0.343, 0.5288, 0.375], ["Ni", "2i", 0.4124, 0.2215, 0.1267], ["Ni", "2i", 0.4712, 0.161, 0.625], ["Ge", "2i", 0.0529, 0.6401, 0.3746], ["Si", "2i", 0.1126, 0.1919, 0.1249], ["Si", "2i", 0.1389, 0.0536, 0.3737], ["Si", "2i", 0.1954, 0.611, 0.1238], ["Si", "2i", 0.3077, 0.8912, 0.8758], ["Si", "2i", 0.3594, 0.4432, 0.6238], ["Si", "2i", 0.3886, 0.3074, 0.8754], ["Si", "2i", 0.447, 0.8625, 0.6262]], "relaxed_in": "r²SCAN", "starting_structure": "an ordered model of a disordered alloy, made by putting other elements into a structure from the Materials Project or the Crystallography Open Database and relaxing it with the learned potential PET-OMat"}, "values": {"plasma_frequency_eV": 4.81, "rms_fermi_velocity_1e5_m_per_s": 6.51, "resistivity_times_mean_free_path_1e-16_ohm_m2": 14.6, "lowest_plasma_frequency_eV": 4.44, "highest_plasma_frequency_eV": 5.0, "resistivity_times_mean_free_path_along_best_axis_1e-16_ohm_m2": 13.2, "resistivity_times_mean_free_path_along_worst_axis_1e-16_ohm_m2": 16.4}, "ground_state": {"method": "r²SCAN", "program": "dft", "energy_above_hull_meV_per_atom": 12, "magnetic_order": "none"}, "notes_on_the_results": {"notes": ["The plasma frequency is 5.00 eV at 46° from b, 4.98 at 3° from the normal to the ab plane and 4.44 at 41° from a, with a root mean square of 4.81.", "The resistivity times λ is 13.2 × 10⁻¹⁶ Ω m² at 45° from b, 14.5 at 2° from the normal to the ab plane and 16.4 at 41° from a, with a harmonic mean of 14.6.", "A check of the slopes at some points suggests that the interpolation makes the plasma frequency about 4% too low."]}, "run_times": {"this_property": ["r²SCAN single point with band energies, 27 runs (32 atoms, 150 k-points): from 62 s (bands at 112 k-points) to 2.3 min (bands at 469 k-points) on 16 vCPUs (AMD EPYC), summing to 48 min.", "BoltzTraP2, band interpolation and Boltzmann transport, 4 runs (32 atoms, 10 bands): from 4 s (112 irreducible k-points) to 24 s (2,168 irreducible k-points) on 4 vCPUs (Intel Xeon), summing to 42 s.", "BoltzTraP2, band interpolation and Boltzmann transport (32 atoms, 10 bands, 6,563 irreducible k-points): 93 s on 32 vCPUs (AMD EPYC).", "Together these used 14 vCPU-hours."]}}